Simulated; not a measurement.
{"formula": "Ti3CrRu4", "space_group": "P4/mmm", "property": "electric field gradients and quadrupole couplings", "method": {"name": "r²SCAN", "program": "dft", "known_error": "In our tests on 74 crystals, none a known magnet or with a U, 83 quadrupole couplings lay typically 10% from the measured ones, but small ones can be far off, and in four salts with nearly degenerate d orbitals Fe's Mössbauer splittings were mostly 1.6 to 3 times too large."}, "notes": ["The gradients are for atoms at rest. Vzz is the tensor's principal value of largest size. A coupling is the size of eQVzz/h, for the isotope's tabulated quadrupole moment Q (Stone, IAEA, INDC(NDS)-0833, 2021). A site's number counts its element's sites in the structure's order.", "The gradients are those of the magnetic state, whose order, uneven filling of the orbitals or slight distortion can give a site a gradient or an asymmetry that the structure's symmetry forbids. Where it makes a site's atoms differ, the largest is given. An NQR line leaves out the hyperfine field of that order, which would split it.", "The remaining notes are on the crystal's structure and ground state.", "r²SCAN puts the magnetic metals Cr, Fe and Co too low in energy beside many of their compounds, so one that has been made can seem unstable, most of all where that element is among its competing phases.", "r²SCAN can give a metal moments that are too large, or that the real one lacks, and can choose the wrong order."], "caution": "Some of these results are doubtful; see the notes after them.", "structure": {"cell": {"a": 3.06, "c": 12.12}, "sites": [["Ti", "1a", 0, 0, 0], ["Ti", "2g", 0, 0, 0.2542], ["Cr", "1b", 0, 0, 0.5], ["Ru", "2h", 0.5, 0.5, 0.1264], ["Ru", "2h", 0.5, 0.5, 0.3769]], "relaxed_in": "r²SCAN", "starting_structure": "a calculated one from the Alexandria database"}, "values": {"sites": {"Ti1": {"Vzz_1e21_V_per_m2": 0.03}, "Ti2": {"Vzz_1e21_V_per_m2": 0.04}, "Cr": {"Vzz_1e21_V_per_m2": 1.77, "asymmetry": 0.24, "isotope": "53Cr", "quadrupole_coupling_size_MHz": 6.44, "highest_NQR_line_MHz": 3.25}, "Ru1": {"Vzz_1e21_V_per_m2": -0.61, "asymmetry": 0.83, "isotope": "101Ru", "quadrupole_coupling_size_MHz": 6.74, "highest_NQR_line_MHz": 1.83}, "Ru2": {"Vzz_1e21_V_per_m2": -2.14, "asymmetry": 0.27, "isotope": "101Ru", "quadrupole_coupling_size_MHz": 23.8, "highest_NQR_line_MHz": 7.03}}}, "ground_state": {"method": "r²SCAN", "program": "dft", "energy_above_hull_meV_per_atom": 51, "magnetic_order": "antiferromagnetic"}, "notes_on_the_results": {"notes": ["At Ti1, a coarser mesh of k-points changes the gradient by 124%.", "At Ti2, a coarser mesh of k-points changes the gradient by 99%.", "At Cr, Ru1 and Ru2, a coarser mesh of k-points may change the gradient by up to a quarter, or by 0.04 × 10²¹ V/m² where it is small.", "At Ti1 the asymmetry comes out as 0.35, with Vzz along c, and 49Ti's coupling and highest NQR line as 0.181 and 0.038 MHz. Only Vzz is given as a value, and it shows only that the gradient is near zero, since in a metal so small a one may be mostly the k-mesh's noise.", "At Ti2 the asymmetry comes out as 0.50, with Vzz along c, and 49Ti's coupling and highest NQR line as 0.237 and 0.049 MHz. Only Vzz is given as a value, and it shows only that the gradient is near zero, since in a metal so small a one may be mostly the k-mesh's noise.", "Where the asymmetry is near 1, Vzz's sign and axis say little."]}, "run_times": {"this_property": ["r²SCAN single point with electric field gradients, 2 runs (16 atoms, spin-polarised): 1.7 min (352 k-points) and 3.8 min (832 k-points) on 16 vCPUs (Intel Xeon)."]}}